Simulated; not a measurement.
{"formula": "K3CdCl5", "space_group": "I4/mcm", "property": "Bader charges", "method": {"name": "r²SCAN+rVV10, with Bader's analysis of the density", "program": "our DFT code", "known_error": "In our tests on over 100 crystals, our DFT code's and VASP's mean charges of an element differed by 0.01 e in the median, and by about 0.3 e at most, in perchlorates, where our DFT code's match a calculation with all the electrons."}, "notes": ["Sites are numbered by element in the order of the structure's list, and are given only where an element's atoms differ by 0.05 e or more.", "A Bader charge is not an oxidation state: in a salt it's usually smaller, and in an alloy it also counts how the atoms share the space.", "Our own script averages the atoms' charges, and gives any maximum of the density on a bond between two like atoms of a non-metal or metalloid to those atoms.", "The remaining notes are on the crystal's structure and ground state.", "The gap of a halide in r²SCAN+rVV10 is typically 25 to 35% too narrow, by our tests."], "structure": {"cell": {"a": 8.22, "c": 14.843}, "sites": [["K", "4a", 0, 0, 0.25], ["K", "8h", 0.1545, 0.6545, 0], ["Cd", "4b", 0, 0.5, 0.25], ["Cl", "4c", 0, 0, 0], ["Cl", "16l", 0.1628, 0.6628, 0.3545]], "relaxed_in": "r²SCAN+rVV10", "starting_structure": "a calculated one from the Alexandria database"}, "values": {"mean_charges_e": {"K": 0.87, "Cd": 1.13, "Cl": -0.75}, "charges_of_unlike_sites_e": {"Cl1": -0.85, "Cl2": -0.72}, "mean_basin_volumes_Å3": {"K": 21.1, "Cd": 18.8, "Cl": 33.7}}, "ground_state": {"method": "r²SCAN+rVV10", "program": "our DFT code", "energy_above_hull_meV_per_atom": 61, "magnetic_order": "none"}, "run_times": {"this_property": ["Our DFT code, r²SCAN+rVV10 single point with Bader charges (18 atoms, 75 k-points): 48 s on 4 vCPUs (Intel Xeon)."]}}